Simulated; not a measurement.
{"material": "amorphous La₀.₉Sr₀.₁O₁.₄₅ on GaN", "family": "amorphous insulators on GaN and silicon carbide", "design": {"channel": "GaN", "host": "La", "guest": "Sr", "share": 0.1, "nitrogen": 0}, "what": "one cell of amorphous La₀.₉Sr₀.₁O₁.₄₅", "formula": "La34Sr4O55", "method": "Quenched from the melt with the learned potential PET-MAD, which also gave the vibrations, and relaxed with its cell in r²SCAN (our DFT code). The gap with vibrations is from one snapshot, so its difference from the gap at rest is noisy. A gap is at Γ. It passes over one filled level for every 20 anions, and up to as many empty ones that are spread over fewer than ten atoms. The optical permittivity is from r²SCAN in VASP.", "check_against_measurements": {"summary": "Barriers for holes were compared with 18 photoemission values from three groups, mostly of simple oxides on GaN. A change of insulator within one group's values was 0.63 eV off, against 1.03 eV for predicting no change, but among the metal oxides alone it was hardly better than predicting no change. Barriers for electrons failed the same check (1.6 eV off, no better than no change), and oxynitrides, the interface's own dipole and the other properties are unchecked.", "properties": {"barrier for holes": {"bar": "missed, with an error in a change of 0.63 eV, where 0.5 was allowed and predicting no change gives 1.03", "least_change_taken_as_resolved": "0.65 eV"}}, "failed": {"barrier for electrons": "an error in a change of 1.63 eV, against a bar of 0.50 and 1.60 for predicting no change"}}, "known_limit": "Against 12 measured cases on GaN and SiC, ten of this method's conduction edges were within about 0.8 eV, as often high as low. MgO's was about 3 eV too low, and that of an oxide of Al and Ti 1.5 eV too high. So a change in the barrier for electrons between insulators was no better than predicting none.", "caveats": ["By our own rule, a cell is partly crystallised if its cations' strongest Bragg peak is over half a perfect crystal's. Glassy ones have 0.15 to 0.4 of it, and some lie between.", "The hybrid's gaps of these glasses can miss those of real films by about 2 eV either way. Silica's is 9.9 eV against a measured 8.9 (Afanas'ev and Stesmans, 2000), and MgO's barriers on GaN are 2.3 eV for holes and 0.1 for electrons, against a measured 1.2 and 2.8 (Supardan and colleagues, 2019)."], "quench_ps": 13.8, "partly_crystallised": true, "density_g_cm3": 5.298, "optical_permittivity_zz": 3.746, "gap_ev": {"r2scan": 2.975, "hse06": 3.814, "dielectric_dependent_pbe0": 4.678, "dielectric_dependent_pbe0_with_vibrations": 4.565}, "cations": {"La": {"anions_around": 6.0, "median_bond_angstrom": 2.436}, "Sr": {"anions_around": 4.75, "median_bond_angstrom": 2.483}}, "largest_force_left_ev_angstrom": 0.012, "structure_from_learned_potential": {"lattice_angstrom": [[12.273, 0.0, 0.0], [0.0, 12.273, 0.0], [0.0, 0.0, 12.273]], "sites_fractional": [["La", 0.9467, 0.524, 0.0802], ["La", 0.9593, 0.1655, 0.4249], ["O", 0.5893, 0.8874, 0.2683], ["La", 0.9126, 0.3481, 0.6681], ["O", 0.8081, 0.813, 0.3559], ["O", 0.8545, 0.0765, 0.2837], ["O", 0.5337, 0.6874, 0.8165], ["La", 0.9855, 0.742, 0.2931], ["O", 0.0665, 0.7639, 0.6865], ["La", 0.1855, 0.146, 0.6386], ["O", 0.8239, 0.747, 0.6104], ["O", 0.2003, 0.3528, 0.3258], ["La", 0.1239, 0.7588, 0.0247], ["Sr", 0.6588, 0.3657, 0.4885], ["O", 0.0085, 0.6241, 0.9274], ["O", 0.9015, 0.8147, 0.1126], ["O", 0.4562, 0.028, 0.007], ["O", 0.6048, 0.1622, 0.7996], ["O", 0.6766, 0.877, 0.0124], ["O", 0.3169, 0.7779, 0.6582], ["La", 0.8674, 0.8559, 0.9215], ["O", 0.0714, 0.8455, 0.4379], ["La", 0.7123, 0.9838, 0.3954], ["O", 0.055, 0.9073, 0.9268], ["La", 0.5939, 0.5115, 0.1875], ["O", 0.414, 0.5708, 0.2252], ["La", 0.2018, 0.8893, 0.7729], ["O", 0.8009, 0.4668, 0.7938], ["O", 0.0793, 0.1211, 0.0543], ["Sr", 0.2223, 0.5287, 0.2407], ["La", 0.4826, 0.8171, 0.9653], ["La", 0.782, 0.3198, 0.9264], ["La", 0.9311, 0.6271, 0.7376], ["La", 0.7166, 0.7763, 0.1743], ["O", 0.0771, 0.5781, 0.4101], ["O", 0.3625, 0.881, 0.1848], ["La", 0.3091, 0.2081, 0.3782], ["O", 0.6162, 0.1329, 0.312], ["O", 0.326, 0.0223, 0.6658], ["La", 0.109, 0.2749, 0.1646], ["La", 0.9567, 0.0019, 0.1405], ["La", 0.2186, 0.9406, 0.3333], ["O", 0.9413, 0.2984, 0.267], ["O", 0.31, 0.7928, 0.4144], ["O", 0.385, 0.0295, 0.3831], ["La", 0.7486, 0.2339, 0.2234], ["O", 0.5898, 0.6667, 0.0626], ["O", 0.6232, 0.6527, 0.3006], ["O", 0.2869, 0.8291, 0.9408], ["O", 0.0842, 0.6468, 0.164], ["O", 0.1162, 0.899, 0.1746], ["La", 0.1787, 0.7098, 0.5297], ["La", 0.4303, 0.6372, 0.6617], ["Sr", 0.4319, 0.9146, 0.5418], ["O", 0.9521, 0.3475, 0.9876], ["O", 0.3011, 0.5615, 0.5527], ["O", 0.6283, 0.9682, 0.5712], ["O", 0.0629, 0.0109, 0.6986], ["O", 0.6917, 0.3936, 0.3061], ["La", 0.7258, 0.6726, 0.4624], ["La", 0.6711, 0.5859, 0.9025], ["La", 0.736, 0.1073, 0.6657], ["La", 0.4787, 0.0347, 0.2115], ["Sr", 0.1054, 0.418, 0.8787], ["O", 0.0514, 0.4898, 0.6888], ["O", 0.1479, 0.1089, 0.4348], ["O", 0.7964, 0.5014, 0.514], ["O", 0.7791, 0.7133, 0.836], ["O", 0.1387, 0.4328, 0.0832], ["O", 0.7984, 0.9503, 0.7645], ["O", 0.8692, 0.5944, 0.252], ["O", 0.7453, 0.4782, 0.0438], ["La", 0.2479, 0.0137, 0.0461], ["La", 0.9506, 0.8922, 0.5923], ["La", 0.1721, 0.4277, 0.5271], ["La", 0.0132, 0.1133, 0.8673], ["O", 0.8591, 0.035, 0.5174], ["O", 0.7922, 0.2496, 0.5454], ["O", 0.0836, 0.2595, 0.7571], ["O", 0.2372, 0.0742, 0.8662], ["O", 0.8587, 0.0417, 0.9854], ["O", 0.5331, 0.9266, 0.8172], ["La", 0.9172, 0.4583, 0.3756], ["La", 0.43, 0.0825, 0.8134], ["O", 0.5618, 0.7233, 0.5606], ["La", 0.6606, 0.8248, 0.7088], ["O", 0.2787, 0.1344, 0.1973], ["La", 0.4454, 0.7426, 0.2908], ["La", 0.6651, 0.0541, 0.9509], ["O", 0.0084, 0.3319, 0.5036], ["O", 0.6802, 0.2117, 0.0545], ["O", 0.8551, 0.2063, 0.7874], ["O", 0.2879, 0.2797, 0.5518]]}, "structure_after_r2scan": {"lattice_angstrom": [[11.934, 0.386, 0.314], [0.386, 12.724, -0.077], [0.314, -0.077, 12.309]], "sites_fractional": [["La", 0.9581, 0.5302, 0.0831], ["La", 0.9478, 0.1717, 0.4293], ["O", 0.5825, 0.8774, 0.2923], ["La", 0.9096, 0.3519, 0.6714], ["O", 0.816, 0.8163, 0.3447], ["O", 0.8603, 0.0797, 0.2862], ["O", 0.5323, 0.6856, 0.8261], ["La", 0.9996, 0.7419, 0.29], ["O", 0.0732, 0.7654, 0.686], ["La", 0.1803, 0.1432, 0.6279], ["O", 0.8362, 0.7468, 0.602], ["O", 0.1848, 0.3457, 0.3132], ["La", 0.1134, 0.7573, 0.0133], ["Sr", 0.6588, 0.3887, 0.5011], ["O", 0.0196, 0.6109, 0.9219], ["O", 0.9053, 0.8002, 0.1], ["O", 0.4434, 0.0397, 0.0046], ["O", 0.5892, 0.1569, 0.8084], ["O", 0.6653, 0.9064, 0.0407], ["O", 0.3239, 0.7812, 0.6473], ["La", 0.847, 0.8782, 0.9197], ["O", 0.075, 0.8393, 0.4379], ["La", 0.7159, 0.9818, 0.3956], ["O", 0.0388, 0.9101, 0.9269], ["La", 0.6047, 0.5059, 0.1929], ["O", 0.4197, 0.5617, 0.2212], ["La", 0.2009, 0.8933, 0.7686], ["O", 0.7986, 0.4717, 0.8006], ["O", 0.0634, 0.111, 0.0608], ["Sr", 0.2302, 0.5117, 0.2292], ["La", 0.4806, 0.8251, 0.972], ["La", 0.7875, 0.3316, 0.9381], ["La", 0.9454, 0.6363, 0.7384], ["La", 0.7178, 0.7767, 0.1756], ["O", 0.1079, 0.5721, 0.4142], ["O", 0.3756, 0.8723, 0.1612], ["La", 0.298, 0.2034, 0.3657], ["O", 0.6171, 0.1113, 0.2906], ["O", 0.321, 0.014, 0.6573], ["La", 0.0958, 0.2682, 0.1547], ["La", 0.9446, 0.9933, 0.1352], ["La", 0.2082, 0.9429, 0.3358], ["O", 0.9305, 0.3012, 0.2731], ["O", 0.3152, 0.7945, 0.4046], ["O", 0.3745, 0.0248, 0.3768], ["La", 0.7387, 0.2321, 0.2304], ["O", 0.5879, 0.6855, 0.0711], ["O", 0.6295, 0.6457, 0.3023], ["O", 0.2812, 0.832, 0.9359], ["O", 0.1018, 0.6451, 0.1548], ["O", 0.1088, 0.8918, 0.1784], ["La", 0.1946, 0.7067, 0.5243], ["La", 0.441, 0.6462, 0.6699], ["Sr", 0.4368, 0.9077, 0.525], ["O", 0.9627, 0.3309, 0.9878], ["O", 0.3123, 0.5544, 0.5794], ["O", 0.6266, 0.9721, 0.5724], ["O", 0.0599, 0.0149, 0.698], ["O", 0.6509, 0.3766, 0.3166], ["La", 0.7431, 0.6715, 0.4535], ["La", 0.6799, 0.5991, 0.9076], ["La", 0.734, 0.1121, 0.6708], ["La", 0.4803, 0.0155, 0.2112], ["Sr", 0.1081, 0.4103, 0.873], ["O", 0.0536, 0.4848, 0.6899], ["O", 0.1385, 0.1048, 0.4357], ["O", 0.8086, 0.5003, 0.5056], ["O", 0.783, 0.7266, 0.8395], ["O", 0.1352, 0.4257, 0.0805], ["O", 0.8034, 0.951, 0.7497], ["O", 0.8905, 0.5915, 0.267], ["O", 0.7581, 0.4928, 0.0503], ["La", 0.2417, 0.0071, 0.0461], ["La", 0.9521, 0.8965, 0.5958], ["La", 0.1867, 0.4277, 0.5429], ["La", 0.0089, 0.1195, 0.8709], ["O", 0.8567, 0.0382, 0.5179], ["O", 0.7857, 0.2554, 0.5515], ["O", 0.0829, 0.2588, 0.7549], ["O", 0.2256, 0.0685, 0.8679], ["O", 0.8398, 0.0593, 0.9858], ["O", 0.5291, 0.9206, 0.817], ["La", 0.9566, 0.4546, 0.3795], ["La", 0.4211, 0.071, 0.8037], ["O", 0.5794, 0.7198, 0.5653], ["La", 0.6643, 0.8286, 0.7012], ["O", 0.258, 0.1218, 0.1989], ["La", 0.4457, 0.734, 0.2706], ["La", 0.6406, 0.087, 0.9723], ["O", 0.0215, 0.3254, 0.512], ["O", 0.6655, 0.2475, 0.0626], ["O", 0.8454, 0.2154, 0.7879], ["O", 0.2923, 0.2714, 0.5438]]}, "run_times": ["r²SCAN and HSE06 on the channel's crystal in our DFT code (4 atoms): 11 s on 16 vCPUs (Intel Xeon).", "melt, quench and vibrations of the glass with PET-MAD, 6 runs (93 atoms): 1,514 to 1,642 s each on 4 vCPUs (AMD EPYC).", "r²SCAN relaxation of the glass in our DFT code, 6 runs (93 atoms): 165 to 1,077 s each on 16 vCPUs (AMD EPYC, Intel Xeon).", "levels of the glass in our DFT code, once with HSE06 and twice with dielectric-dependent PBE0, 6 runs (93 atoms): 235 to 712 s each on 16 vCPUs (AMD EPYC, Intel Xeon).", "melt and quench of the insulator on the channel with PET-MAD, 10 runs (275 atoms): 973 to 1,968 s each on 16 vCPUs (AMD EPYC).", "r²SCAN relaxation of the stack in our DFT code, 10 runs (365 atoms): 552 to 1,121 s each on 16 vCPUs (AMD EPYC, Intel Xeon)."]}